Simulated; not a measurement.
{"formula": "CaSb2O6", "space_group": "P-31m", "property": "point defect", "of": {"defect": "interstitial O"}, "method": {"name": "r²SCAN supercell at one k-point, searched from several starting structures in PBEsol, relaxed in VASP, given its energies by single points in our DFT code, corrected for its size, and set against HSE06's band edges", "program": "VASP 6.6.1 for the supercells' structures, with our DFT code for their energies, our DFT code for the band edges and the permittivity, and pydefect 0.10.1 for the correction", "known_error": "This sort of defect wasn't checked systematically, but donors' levels deeper than 0.1 eV were 0.4 eV from measured ones on average, and anion vacancies' 0.6 eV; formation energies were 0.5 eV off for Schottky and Frenkel pairs, nearly all in halides, and a like calculation of neutral oxygen vacancies was 0.8 eV off. All those tests but the oxygen vacancies' had VASP's energies for the supercells, and not our DFT code's. The cells weren't relaxed again in our DFT code, which would usually change the energies only slightly. A capture's relaxation and emission peak are more sensitive to that."}, "notes": ["Charges from +2 to −2 were calculated, in a supercell of 72 atoms whose images lie 10.1 Å apart. There, at one mean-value k-point, away from Γ, VASP relaxed 18 defect structures with PBEsol, and then, with r²SCAN, the best at each charge that the defect held. A relaxation stops, often at its first step in the second functional, once it is predicted to gain under 4 meV more in the first or 8 meV in the second, and that gain is counted. One that runs out of steps may have up to 50 meV left. The size correction (after Kumagai and Oba) uses a static permittivity of 7.1 to 9.8 by axis.", "O₂ is taken as no richer than at 1000 K and 1 bar, and all else is at 0 K.", "The remaining notes are on the crystal's structure and ground state.", "The gap in r²SCAN is typically 20 to 30% too narrow, by our tests."], "caution": "Some of these results are doubtful; see the notes after them.", "values": {"host_band_gap_eV": 4.78, "stable_charges": [2, 1, 0, -2], "transition_levels": [{"charges": "+2/+1", "above_valence_band_eV": 0.6, "below_conduction_band_eV": 4.18}, {"charges": "+1/0", "above_valence_band_eV": 1.73, "below_conduction_band_eV": 3.06}, {"charges": "0/-2", "above_valence_band_eV": 3.89, "below_conduction_band_eV": 0.89}], "formation_energy_with_fermi_level_at_valence_band_top_eV": {"+2": 0.68, "+1": 1.28, "0": 3.01, "-1": 7.18, "-2": 10.79}, "formation_energy_with_fermi_level_in_mid_gap_eV": 3.01, "growth_for_these_energies": {"favours_the_defect": "most", "chemical_potentials_from_elements_at_0_K_eV": {"O": -1.1}, "in_equilibrium_with": ["O₂ gas at 1000 K and 1 bar"]}, "opposite_growth": {"chemical_potentials_from_elements_at_0_K_eV": {"O": -2.14}, "in_equilibrium_with": ["solid Ca₂Sb₂O₇ from the Materials Project", "solid Sb₂O₃ from the Materials Project"], "adds_to_formation_energy_eV": 1.04}, "unpaired_electrons": {"+2": 0, "+1": 1, "0": 0, "-2": 0}, "capture_of_a_carrier": {"charge_before": 1, "captures": "electron", "zero_phonon_line_eV": 3.06, "relaxation_energy_eV": 1.42, "mean_phonon_energy_meV": 88, "huang_rhys_factor": 16.0, "classical_barrier_to_nonradiative_capture_eV": 0.47, "emission_peak_if_radiative_eV": 1.64, "emission_width_at_300_K_eV": 0.86}}, "structure": {"cell": {"a": 5.257, "c": 5.032}, "sites": [["Ca", "1a", 0, 0, 0], ["Sb", "2d", "1/3", "2/3", 0.5], ["O", "6k", 0.3682, 0, 0.2832]], "relaxed_in": "r²SCAN", "starting_structure": "a measured one from the Crystallography Open Database"}, "ground_state": {"method": "r²SCAN", "program": "our DFT code", "energy_above_hull_meV_per_atom": 0, "magnetic_order": "none"}, "notes_on_the_results": {"notes": ["Aligned by the mean electrostatic potential, HSE06's valence-band top lies 0.86 eV below r²SCAN's, and its conduction-band bottom 0.32 eV above r²SCAN's, whose gap is 3.59 eV with the supercell's settings. These values leave out spin–orbit coupling, which hardly changes the ground state's gap. Unless it is said below, a deep level stays put while those edges move, so its depth changes by that edge's shift.", "The formation energies and levels are from single points in our DFT code with r²SCAN, at the same k-point, on the structures that VASP relaxed: the perfect cell's and the defect's at charges of +2, +1, 0, −1 and −2. The elements' energies are our DFT code's too, as the chemical potentials are. The structures, the spins, the orbitals that decide which states count and the relaxation that follows a capture are VASP's. So are r²SCAN's own gap and band edges above, and the energy by which the perfect crystal traps a carrier, which therefore compares only roughly with the energies here.", "The level (0/−2) takes more than one electron at once (negative U), and there the charge −1 lies 0.29 eV higher.", "At a charge of −2, it has 2 Sb at 2.10 Å, 3 O at 2.31 to 2.43 Å and 2 Ca at 2.41 Å, and one O atom has moved 0.9 Å away from it. At a charge of 0, it has 1 O at 1.47 Å, and one O atom has moved 0.9 Å away from it. At a charge of +1, with one unpaired electron and 90% of the atoms' spin on two O, it has 1 O at 1.34 Å, and one O atom has moved 0.8 Å away from it. At a charge of +2, it has 2 O at 1.40 to 1.48 Å.", "From its element at 0 K, whatever else that would form, it costs 1.10 eV less.", "At a charge of +1 the defect can capture an electron from the conduction-band bottom, which frees 3.06 eV. The atoms then move, by 2.6 amu^½ Å in mass-weighted distance, and give 1.42 eV to phonons, so the emission peaks at 1.64 eV. Of that relaxation, 0.38 eV is the correction for the cell's size, mostly for the ions' polarisation beyond it. The motion and its forces are only those within the cell. By the forces that set off that motion, the phonons' mean energy is 88 meV, and so the Huang–Rhys factor is 16. That makes the band 0.83 eV wide at half its height in the cold, and 0.86 eV at 300 K. The two states' parabolas cross 0.47 eV up, which is the classical barrier to capture without light. Any error in HSE06's gap passes into these energies. Stiff modes rule the phonons' mean energy, so the Huang–Rhys factor is a lower bound. In our tests in GaN, this method's emission peaks were 0.15 to 0.9 eV too low.", "The level (+2/+1) lies inside r²SCAN's own valence band, and would leave the gap if it moved with that edge to HSE06's. By this method, the last hole at a charge of +2 is bound hardly more deeply, if at all, than one that traps itself in the perfect crystal, which gains 0.76 eV with its self-interaction avoided. So it may belong or pass to the host, and that charge may not be stable. Each charge's spin was chosen at a k-point that splits degenerate levels, and in PBEsol unless another came close there, so a higher one may be the true one. Only its likeliest places were calculated, so a lower one may have been missed. Only the nearest neighbours are listed, so longer bonds may be left out. HSE06 often makes so wide a gap too narrow, by a few tenths of an eV or, in the widest, by over 2 eV, so levels may lie further from one edge or both than is given, and one just inside the true gap may be missed. The edges' error also passes into the formation energies of charged states, and of those with a shallow or localised carrier."]}, "run_times": {"this_property": ["Our DFT code, r²SCAN single point (9 atoms, 96 k-points): 4 s on 4 vCPUs (AMD EPYC).", "Our DFT code, HSE06 single point with band energies (9 atoms, 4×4×4 k-mesh, bands at 2 k-points): 21 s on 16 vCPUs (AMD EPYC).", "Our DFT code, r²SCAN single point with band energies (9 atoms, 150 k-points, bands at 4 k-points): 7 s on 4 vCPUs (AMD EPYC).", "Our DFT code, r²SCAN DFPT Γ-point phonons, permittivity and Born charges with their ground state (9 atoms, 96 k-points, further k-points of its own for the field's response): 13 s on 16 vCPUs (AMD EPYC).", "pydefect, finite-size charge corrections, 16 runs: 2 to 3 s each on 4 vCPUs, summing to 36 s.", "Our DFT code, r²SCAN single point, 6 runs (1 k-point): from 16 s (73 atoms, charged cell) to 39 s (73 atoms, spin-polarised, charged cell) on 4 vCPUs (Intel Xeon), summing to 2.5 min.", "Its runs, timed or not, include those on the perfect crystal, and any on an element, but not those behind its hull of competing phases."]}}